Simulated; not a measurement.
{"formula": "K3La3US8", "space_group": "R-3m", "property": "magnetic ground state among collinear orders", "method": {"name": "r²SCAN+rVV10", "program": "dft", "known_error": "On compounds of Ce, Yb and the actinides in our tests, it told rightly whether a magnet has a net moment or is an antiferromagnet in 29 of 41, and gave moments to 30 of 43 that have no magnetic order. Its competing phases and elements may have used any of our builds. Put on one zero, their energies agreed within 0.13 meV per atom in nine of ten, but about one magnetic run in fifty ended in another state."}, "notes": ["The moments are spins alone, and a site's is that within a sphere whose radius is about 0.4 of its atom's shortest bond.", "The values with spin–orbit coupling rest on a further run, with no atom moved and the spins started along c. All the others leave it out. A small change in an actinide's spin doesn't show that the coupling matters little.", "A partly filled 5f shell has several states in r²SCAN, and a calculation can end in one that is up to 0.1 eV per atom above the lowest, with another gap and another ranking of the magnetic orders.", "The moments on uranium are the spins alone, without the orbital moment, which opposes the spin and is usually as large or larger. The real moments on uranium, and their order, may be quite different, or they may vanish.", "r²SCAN puts the filled 5f levels of uranium too high and the empty ones too low, so the real gap may be much wider than r²SCAN's."], "caution": "Some of these results are doubtful; see the notes after them.", "structure": {"cell": {"a": 8.455, "c": 21.884}, "sites": [["K", "9d", 0.5, 0, 0.5], ["La", "9e", 0.5, 0, 0], ["U", "3a", 0, 0, 0], ["S", "6c", 0, 0, 0.2627], ["S", "18h", 0.1578, 0.8422, 0.0667]], "relaxed_in": "r²SCAN+rVV10", "starting_structure": "a calculated one from the Alexandria database"}, "values": {"magnetic_order": "ferromagnetic", "kind_of_order_is_decided_in_this_method": false, "net_moment_μB_per_formula_unit": 2.0, "magnetisation_T": 0.052, "site_moments_μB": {"U": 1.89}, "with_spin_orbit": {"sizes_of_spin_moments_μB": {"U": 1.75}, "net_spin_moment_μB_per_formula_unit": 1.88}, "without_it_on_the_same_k_points": {"sizes_of_spin_moments_μB": {"U": 1.89}, "net_spin_moment_μB_per_formula_unit": 2.0}, "list_of_orders_from_another_structure_or_filling": [{"order": "spins opposed in 2/3 of the U–U pairs at 8.44 Å and 2/3 at 8.79 Å", "energy_meV_per_magnetic_atom": -121}, {"order": "spins opposed in 2/3 of the U–U pairs at 8.44 Å and 1/3 at 8.79 Å", "energy_meV_per_magnetic_atom": -121}, {"order": "spins opposed in none of the U–U pairs at 8.44 Å and all at 8.79 Å", "energy_meV_per_magnetic_atom": 0.0}, {"order": "parallel spins", "energy_meV_per_magnetic_atom": 0}]}, "ground_state": {"method": "r²SCAN+rVV10", "program": "dft", "energy_above_hull_meV_per_atom": 40}, "notes_on_the_results": {"notes": ["By their coarse meshes of k-points, the list's energies can be several meV off.", "The magnetic order is undecided, since an order that lay near or below parallel spins in rougher runs has no final run on this structure. The values are for the lowest that has one.", "This is the lowest state found from seven collinear starts. The list's distances and energies, per U, are from rougher runs with fewer k-points, on the structure to which parallel spins first relaxed. With the two compared states relaxed and with the full k-points, the best other state lies 1.2 meV per U higher. The list leaves out the state without moments, which lies at +929. In the list, the states at 0.0 and 0 are metals.", "Parallel spins gain 125 meV per U on leaving the crystal's symmetry, under which the electrons share a degenerate level's orbitals equally. That comes from filling some of those orbitals rather than others, together with the distortion, and mostly from the filling if the atoms hardly move.", "Spin–orbit coupling, which the search of orders leaves out, splits an f shell's levels by itself, so the real crystal may gain nothing by distorting.", "A distortion to a lower symmetry shifts atoms by up to 0.01 Å, which is averaged out in the structure that is given. Before that averaging, U has 6 S (2 at 2.72 and 4 at 2.74 Å).", "Another order, which lay level with parallel spins in the rougher runs, has no final run on this state's structure. So their lead may be smaller.", "The list is from before parallel spins gained 125 meV per U, so its differences hold much of that gain, and aren't couplings of the spins."]}}